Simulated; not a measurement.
{"formula": "La4Ni3Ru", "space_group": "Pmm2", "property": "orbital make-up of the electronic states", "method": {"name": "r²SCAN, with Löwdin's projections of the states", "program": "our DFT code", "known_error": "In our tests on 61 crystals, our DFT code and VASP agreed within 0.05 eV on a centre and 1 point on a share nine times in ten, but another choice of orbitals often changes a share by 10 to 60% of itself, and typically moves a centre by 0.1 eV, or by 0.3 for an early metal's d and 0.7 for a metal's p."}, "notes": ["Our DFT code projects the states on free atoms' orbitals, made orthogonal by Löwdin's method, and our own script averages over energy, so counts and shares are approximate.", "A shell's centre is the mean energy of the middle 80% of its filled states, over all its element's atoms, and its marks are the means around their 10% and 90% points. Its count includes its share of the bonds, so a formally empty shell has one too.", "Energies are from the Fermi level, and states are counted down to −12 eV, or −17 for La 5d. A shell may have gaps between its marks, so its centre is a mean and needn't be a level. Weight in a distant band can pull a mark far out, and the centre too.", "Densities of states are of both spins, and are converged to about 5%, except beside narrow peaks and in dips. Those at the Fermi level are averaged over about 0.1 eV, so beside a steep edge they take in its tail.", "The rest of the states lies in shells that aren't named, such as most elements' outer s, or in no orbital, as between the atoms. Most metals' empty p shells aren't projected on, so their neighbours' counts and shares take in part of that weight.", "The d shell of La is wide enough to take in part of the neighbours' states, so its weight in the filled states and at the Fermi level can be too high.", "The f shell of La is empty in the free atom, so its count is mixed in from other states, and its weight in the filled states and at the Fermi level depends much on the projection."], "values": {"filled_shells": {"La 5d": {"electrons_per_atom": 2.3, "centre_eV": -1.98, "lower_mark_eV": -3.5, "upper_mark_eV": -0.4}, "La 4f": {"electrons_per_atom": 0.2, "centre_eV": -1.49, "lower_mark_eV": -2.7, "upper_mark_eV": -0.4}, "Ni 3d": {"electrons_per_atom": 8.9, "centre_eV": -1.8, "lower_mark_eV": -2.6, "upper_mark_eV": -1.0}, "Ru 4d": {"electrons_per_atom": 7.5, "centre_eV": -1.68, "lower_mark_eV": -2.9, "upper_mark_eV": -0.7}}, "states_at_the_fermi_level_per_eV_per_atom": 0.72, "mean_states_per_eV_per_atom_in_ranges_from_the_fermi_level": {"−1.5 to 0 eV": 1.5, "−0.3 to 0 eV": 0.64, "0 to 0.3 eV": 0.73, "0 to 1.5 eV": 0.97}, "shares_at_the_fermi_level_percent": {"La 5d": 51, "Ni 3d": 16, "Ru 4d": 8, "La 4f": 5, "the rest": 20}, "states_at_the_fermi_level_per_eV_per_atom_of_its_element": {"La 5d": 0.73, "La 4f": 0.075, "Ni 3d": 0.3, "Ru 4d": 0.46}}, "structure": {"cell": {"a": 3.909, "b": 4.164, "c": 11.219}, "sites": [["La", "1a", 0, 0, 0], ["La", "1b", 0, 0.5, 0.2655], ["La", "1c", 0.5, 0, 0.5016], ["La", "1d", 0.5, 0.5, 0.7769], ["Ni", "1a", 0, 0, 0.7016], ["Ni", "1b", 0, 0.5, 0.5685], ["Ni", "1c", 0.5, 0, 0.2165], ["Ru", "1d", 0.5, 0.5, 0.0531]], "relaxed_in": "r²SCAN", "starting_structure": "a calculated one from the Alexandria database"}, "ground_state": {"method": "r²SCAN", "program": "our DFT code", "energy_above_hull_meV_per_atom": 41, "magnetic_order": "none"}, "notes_on_the_results": {"notes": ["Within 1.5 eV of the Fermi level the density of states, per eV and atom and averaged over about 0.1 eV, is highest (3.02) at −1.40 eV. It stays above half of that from −2.73 to −0.83 eV, which reaches beyond those 1.5 eV. Within 1.5 eV of the Fermi level it is lowest (0.54) at −0.35 eV."]}, "run_times": {"this_property": ["Our DFT code, r²SCAN single point with density of states (8 atoms, 324 k-points, 1,632-point k-mesh for the density of states): 46 s on 16 vCPUs (AMD EPYC)."]}}